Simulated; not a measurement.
{"formula": "Sc4CSe2", "space_group": "Cmmm", "property": "orbital make-up of the electronic states", "method": {"name": "r²SCAN, with Löwdin's projections of the states", "program": "our DFT code", "known_error": "In our tests on 61 crystals, our DFT code and VASP agreed within 0.05 eV on a centre and 1 point on a share nine times in ten, but another choice of orbitals often changes a share by 10 to 60% of itself, and typically moves a centre by 0.1 eV, or by 0.3 for an early metal's d and 0.7 for a metal's p."}, "notes": ["Our DFT code projects the states on free atoms' orbitals, made orthogonal by Löwdin's method, and our own script averages over energy, so counts and shares are approximate.", "A shell's centre is the mean energy of the middle 80% of its filled states, over all its element's atoms, and its marks are the means around their 10% and 90% points. Its count includes its share of the bonds, so a formally empty shell has one too.", "Energies are from the Fermi level, and states are counted down to −17 eV. A shell may have gaps between its marks, so its centre is a mean and needn't be a level. Weight in a distant band can pull a mark far out, and the centre too.", "Densities of states are of both spins, and are converged to about 5%, except beside narrow peaks and in dips. Those at the Fermi level are averaged over about 0.1 eV, so beside a steep edge they take in its tail.", "The rest of the states lies in shells that aren't named, such as most elements' outer s, or in no orbital, as between the atoms. Most metals' empty p shells aren't projected on, so their neighbours' counts and shares take in part of that weight.", "The d shell of Sc is wide enough to take in part of the neighbours' states, so its weight in the filled states and at the Fermi level can be too high.", "These states are calculated without spin–orbit coupling, which would split Se 4p."], "values": {"filled_shells": {"Sc 3d": {"electrons_per_atom": 1.9, "centre_eV": -2.51, "lower_mark_eV": null, "upper_mark_eV": -0.2}, "C 2p": {"electrons_per_atom": 3.5, "centre_eV": -2.72, "lower_mark_eV": -3.6, "upper_mark_eV": -2.4}, "Se 4p": {"electrons_per_atom": 4.7, "centre_eV": -5.03, "lower_mark_eV": -6.1, "upper_mark_eV": -3.7}}, "states_at_the_fermi_level_per_eV_per_atom": 0.67, "mean_states_per_eV_per_atom_in_ranges_from_the_fermi_level": {"−1.5 to 0 eV": 0.38, "−0.3 to 0 eV": 0.75, "0 to 0.3 eV": 0.42, "0 to 1.5 eV": 0.61}, "shares_at_the_fermi_level_percent": {"Sc 3d": 80, "Se 4p": 2, "C 2p": 2, "the rest": 16}, "states_at_the_fermi_level_per_eV_per_atom_of_its_element": {"Sc 3d": 0.93, "C 2p": 0.072, "Se 4p": 0.056}}, "structure": {"cell": {"a": 7.6, "b": 10.52, "c": 3.625}, "sites": [["Sc", "4g", 0.2995, 0, 0], ["Sc", "4j", 0, 0.286, 0.5], ["C", "2c", 0.5, 0, 0.5], ["Se", "4e", 0.25, 0.25, 0]], "relaxed_in": "r²SCAN", "starting_structure": "a calculated one from the Alexandria database"}, "ground_state": {"method": "r²SCAN", "program": "our DFT code", "energy_above_hull_meV_per_atom": 87, "magnetic_order": "none"}, "notes_on_the_results": {"notes": ["Part of Sc 3d lies far down, among the s bands, which pull its lower mark down to −7.9 eV, so that isn't given as a value.", "Within 1.5 eV of the Fermi level the density of states, per eV and atom and averaged over about 0.1 eV, is highest (0.98) at the upper end of that range. Unaveraged, it is under 0.002, as in a gap or a very light band, from about −2.17 to −1.32 eV."]}, "run_times": {"this_property": ["Our DFT code, r²SCAN single point with density of states (7 atoms, 360 k-points, 2,178-point k-mesh for the density of states): 23 s on 16 vCPUs (AMD EPYC)."]}}